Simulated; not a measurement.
{"series": "Ions by the loss of X from SiHClX, in the gas", "what_changes": "the ligand X", "about": "These values are gathered from the members' own records, and the series may have further members that aren't given here. A pair of members is compared in the methods that have both. The methods disagree on it if two put it in opposite orders, each by more than any stated margin, and it's otherwise too close to tell if one is within that margin. Signs are counted likewise. A percentage is null where the mean size is within the margin. Agreement between methods doesn't show that they're right.", "quantities": [{"quantity": "the threshold at 0 K of dissociative attachment, with the electron on what is lost, in eV", "methods_and_checks": ["A threshold is the least energy that an electron has to bring for the parts at rest, with no barrier or resonance calculated, and a negative one means that the step gives out energy. Single points in PySCF, in a triple-zeta basis with diffuse functions (quadruple zeta for CCSD(T)), on ωB97X-D3(BJ) structures, with a shared spin–orbit shift and, unless the value is vertical, zero-point energy. A member may never have been made. Each ion has the lowest form that any start reached. Other isomers weren't searched for, and may lie lower. Thresholds of attachment aren't checked against measurements."], "members": [{"member": "e⁻ + SiHMeCl → SiHCl + CH3⁻ (X = Me)", "ωB97M-V": 2.29, "PBE0-D3(BJ)": 2.68, "r²SCAN-D4": 2.72, "B2GP-PLYP-D3(BJ)": 2.51, "CCSD(T)": 2.36}, {"member": "e⁻ + SiHFCl → SiHCl + F⁻ (X = F)", "ωB97M-V": 1.64, "PBE0-D3(BJ)": 1.92, "r²SCAN-D4": 2.11, "B2GP-PLYP-D3(BJ)": 1.8, "CCSD(T)": 1.76}, {"member": "e⁻ + SiHClBr → SiHCl + Br⁻ (X = Br)", "ωB97M-V": -0.76, "PBE0-D3(BJ)": -0.4, "r²SCAN-D4": -0.3, "B2GP-PLYP-D3(BJ)": -0.54, "CCSD(T)": -0.68}, {"member": "e⁻ + SiHClI → SiHCl + I⁻ (X = I)", "ωB97M-V": -1.22, "PBE0-D3(BJ)": -0.82, "r²SCAN-D4": -0.75, "B2GP-PLYP-D3(BJ)": -0.95, "CCSD(T)": -1.13}], "agreement": {"margin": 0.05, "all methods": {"on_each_member's_sign": {"agree": 4, "disagree": 0}, "on_each_pair's_order": {"agree": 6, "disagree": 0}}, "PBE0-D3(BJ) against ωB97M-V": {"on_each_member's_sign": {"agree": 4, "disagree": 0}, "on_each_pair's_order": {"agree": 6, "disagree": 0}, "mean_difference": 0.358, "mean_absolute_difference_as_percent_of_the_mean_size": 24.2, "mean_absolute_difference_in_changes_between_members_as_percent_of_their_mean_size": 3.0}, "r²SCAN-D4 against ωB97M-V": {"on_each_member's_sign": {"agree": 4, "disagree": 0}, "on_each_pair's_order": {"agree": 6, "disagree": 0}, "mean_difference": 0.458, "mean_absolute_difference_as_percent_of_the_mean_size": 31.0, "mean_absolute_difference_in_changes_between_members_as_percent_of_their_mean_size": 1.0}, "B2GP-PLYP-D3(BJ) against ωB97M-V": {"on_each_member's_sign": {"agree": 4, "disagree": 0}, "on_each_pair's_order": {"agree": 6, "disagree": 0}, "mean_difference": 0.217, "mean_absolute_difference_as_percent_of_the_mean_size": 14.7, "mean_absolute_difference_in_changes_between_members_as_percent_of_their_mean_size": 2.6}, "CCSD(T) against ωB97M-V": {"on_each_member's_sign": {"agree": 4, "disagree": 0}, "on_each_pair's_order": {"agree": 6, "disagree": 0}, "mean_difference": 0.09, "mean_absolute_difference_as_percent_of_the_mean_size": 6.1, "mean_absolute_difference_in_changes_between_members_as_percent_of_their_mean_size": 1.2}}}, {"quantity": "the threshold at 0 K of dissociative ionisation, in eV", "methods_and_checks": ["A threshold is the least energy that an electron has to bring for the parts at rest, with no barrier or resonance calculated, and a negative one means that the step gives out energy. Single points in PySCF, in a triple-zeta basis with diffuse functions (quadruple zeta for CCSD(T)), on ωB97X-D3(BJ) structures, with a shared spin–orbit shift and, unless the value is vertical, zero-point energy. A member may never have been made. Each ion has the lowest form that any start reached. Other isomers weren't searched for, and may lie lower. The check that follows covers only the members that are marked as within it. On 16 measured thresholds of dissociative ionisation (of halomethanes, three hydrides and three carbonyls), ωB97M-V is off by a mean of 0.25 eV (2.1%), which passes the limit of 3% that was set beforehand, as do its trends."], "members": [{"member": "e⁻ + SiHMeCl → SiHCl⁺ + CH3 + 2 e⁻ (X = Me)", "ωB97M-V": 11.48, "PBE0-D3(BJ)": 11.6, "r²SCAN-D4": 11.48, "B2GP-PLYP-D3(BJ)": 11.48, "CCSD(T)": 11.58}, {"member": "e⁻ + SiHFCl → SiHCl⁺ + F + 2 e⁻ (X = F)", "ωB97M-V": 14.11, "PBE0-D3(BJ)": 14.14, "r²SCAN-D4": 14.28, "B2GP-PLYP-D3(BJ)": 14.16, "CCSD(T)": 14.27}, {"member": "e⁻ + SiHClBr → SiHCl⁺ + Br + 2 e⁻ (X = Br)", "ωB97M-V": 11.61, "PBE0-D3(BJ)": 11.86, "r²SCAN-D4": 11.91, "B2GP-PLYP-D3(BJ)": 11.7, "CCSD(T)": 11.75}, {"member": "e⁻ + SiHClI → SiHCl⁺ + I + 2 e⁻ (X = I)", "ωB97M-V": 10.84, "PBE0-D3(BJ)": 11.15, "r²SCAN-D4": 11.14, "B2GP-PLYP-D3(BJ)": 10.98, "CCSD(T)": 10.98}], "agreement": {"margin": 0.05, "all methods": {"on_each_member's_sign": {"agree": 4, "disagree": 0}, "on_each_pair's_order": {"agree": 6, "disagree": 0}}, "PBE0-D3(BJ) against ωB97M-V": {"on_each_member's_sign": {"agree": 4, "disagree": 0}, "on_each_pair's_order": {"agree": 6, "disagree": 0}, "mean_difference": 0.178, "mean_absolute_difference_as_percent_of_the_mean_size": 1.5, "mean_absolute_difference_in_changes_between_members_as_percent_of_their_mean_size": 9.8}, "r²SCAN-D4 against ωB97M-V": {"on_each_member's_sign": {"agree": 4, "disagree": 0}, "on_each_pair's_order": {"agree": 6, "disagree": 0}, "mean_difference": 0.193, "mean_absolute_difference_as_percent_of_the_mean_size": 1.6, "mean_absolute_difference_in_changes_between_members_as_percent_of_their_mean_size": 10.4}, "B2GP-PLYP-D3(BJ) against ωB97M-V": {"on_each_member's_sign": {"agree": 4, "disagree": 0}, "on_each_pair's_order": {"agree": 6, "disagree": 0}, "mean_difference": 0.07, "mean_absolute_difference_as_percent_of_the_mean_size": 0.6, "mean_absolute_difference_in_changes_between_members_as_percent_of_their_mean_size": 4.6}, "CCSD(T) against ωB97M-V": {"on_each_member's_sign": {"agree": 4, "disagree": 0}, "on_each_pair's_order": {"agree": 6, "disagree": 0}, "mean_difference": 0.135, "mean_absolute_difference_as_percent_of_the_mean_size": 1.1, "mean_absolute_difference_in_changes_between_members_as_percent_of_their_mean_size": 1.8}}}, {"quantity": "the threshold at 0 K of dissociative attachment, with the electron on what remains, in eV", "methods_and_checks": ["A threshold is the least energy that an electron has to bring for the parts at rest, with no barrier or resonance calculated, and a negative one means that the step gives out energy. Single points in PySCF, in a triple-zeta basis with diffuse functions (quadruple zeta for CCSD(T)), on ωB97X-D3(BJ) structures, with a shared spin–orbit shift and, unless the value is vertical, zero-point energy. A member may never have been made. Each ion has the lowest form that any start reached. Other isomers weren't searched for, and may lie lower. Thresholds of attachment aren't checked against measurements."], "members": [{"member": "e⁻ + SiHMeCl → SiHCl⁻ + CH3 (X = Me)", "ωB97M-V": 1.3, "PBE0-D3(BJ)": 1.32, "r²SCAN-D4": 1.22, "B2GP-PLYP-D3(BJ)": 1.35, "CCSD(T)": 1.28}, {"member": "e⁻ + SiHFCl → SiHCl⁻ + F (X = F)", "ωB97M-V": 3.93, "PBE0-D3(BJ)": 3.85, "r²SCAN-D4": 4.02, "B2GP-PLYP-D3(BJ)": 4.03, "CCSD(T)": 3.97}, {"member": "e⁻ + SiHClBr → SiHCl⁻ + Br (X = Br)", "ωB97M-V": 1.43, "PBE0-D3(BJ)": 1.58, "r²SCAN-D4": 1.65, "B2GP-PLYP-D3(BJ)": 1.57, "CCSD(T)": 1.45}, {"member": "e⁻ + SiHClI → SiHCl⁻ + I (X = I)", "ωB97M-V": 0.66, "PBE0-D3(BJ)": 0.87, "r²SCAN-D4": 0.88, "B2GP-PLYP-D3(BJ)": 0.85, "CCSD(T)": 0.68}], "agreement": {"margin": 0.05, "all methods": {"on_each_member's_sign": {"agree": 4, "disagree": 0}, "on_each_pair's_order": {"agree": 6, "disagree": 0}}, "PBE0-D3(BJ) against ωB97M-V": {"on_each_member's_sign": {"agree": 4, "disagree": 0}, "on_each_pair's_order": {"agree": 6, "disagree": 0}, "mean_difference": 0.075, "mean_absolute_difference_as_percent_of_the_mean_size": 6.3, "mean_absolute_difference_in_changes_between_members_as_percent_of_their_mean_size": 10.1}, "r²SCAN-D4 against ωB97M-V": {"on_each_member's_sign": {"agree": 4, "disagree": 0}, "on_each_pair's_order": {"agree": 6, "disagree": 0}, "mean_difference": 0.112, "mean_absolute_difference_as_percent_of_the_mean_size": 8.3, "mean_absolute_difference_in_changes_between_members_as_percent_of_their_mean_size": 10.4}, "B2GP-PLYP-D3(BJ) against ωB97M-V": {"on_each_member's_sign": {"agree": 4, "disagree": 0}, "on_each_pair's_order": {"agree": 6, "disagree": 0}, "mean_difference": 0.12, "mean_absolute_difference_as_percent_of_the_mean_size": 6.6, "mean_absolute_difference_in_changes_between_members_as_percent_of_their_mean_size": 4.6}, "CCSD(T) against ωB97M-V": {"on_each_member's_sign": {"agree": 4, "disagree": 0}, "on_each_pair's_order": {"agree": 6, "disagree": 0}, "mean_difference": 0.015, "mean_absolute_difference_as_percent_of_the_mean_size": 1.4, "mean_absolute_difference_in_changes_between_members_as_percent_of_their_mean_size": 1.8}}}]}